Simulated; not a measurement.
{"material": "amorphous SiO₂/largely crystalline HfO₂ with an oxide layer of 50% P and 50% Y", "family": "dipole layers between amorphous silica and largely crystalline hafnia", "design": {"dopant": "P", "codopant": "Y", "share": 50}, "added_cations_1e14_per_cm2": {"P": 3.63, "Y": 3.63}, "method": "Learned potentials made this structure. NEP89 quenched the two films, and PET-MAD relaxed them, and then, with every mass set to 25 u, melted the middle of the stack at 5000 K, held it at 3200 K for 4.5 ps, cooled it to 1400 K in 9 ps and then to 100 K, and relaxed it. r²SCAN at 500 eV (PAW, Γ point, dipole correction) then relaxed it for up to 12 steps, towards 0.12 eV/Å. Atoms tagged 0 stayed where the potentials put them, and those tagged 2 moved as one body. A threshold shift is the vacuum step of a blank, which is the same stack with a layer of HfO₂, less this stack's. In trials with P alone, no chain of bonds joined the silica to the hafnia in 3 of 16 cells. The shift of such a cell is that of two separate faces with the oxide between them, and not of a bonded gate stack.", "check_against_measurements": "This method missed its check: for six elements, differences between mean shifts were 0.32 V off, where 0.25 was allowed and predicting no change gives 0.44. That supports a large change's direction, and not its size. The other quantities are unchecked. No measured shift was compared for P. Measured with Y alone, in other stacks: −0.14 V for 0.1 nm of its oxide, and −0.22 V for 0.7 nm (Zheng et al., IEEE Transactions on Electron Devices, 2022).", "limits": "There is no silicon channel, gate metal or fixed charge, and the layer was put at the interface by hand. The potentials have no explicit long-range electrostatics. PET-MAD's energies favour large dipoles more than r²SCAN's do, so it probably exaggerates differences between layers. The slab's free faces can set its gap.", "note": "This is one small glass. Its step scatters by about 0.8 V from glass to glass, so only the mean of many is a prediction. A state's shares are as the DFT code divides it among the atoms, and another division would give other shares.", "caution": "Some of these results are doubtful; see the notes after them.", "zero_of_the_shifts": "The blank only adds HfO₂ to HfO₂, which should shift nothing, yet its vacuum step lies 0.26 ± 0.05 V from that of the stack with no layer, for an unknown cause. So the zero of these shifts is unsure by about that much, and those from the blank were mostly more negative than the measured ones.", "threshold_shift_of_all_cells_V": {"mean": -0.352, "standard_error": 0.103, "cells": 126, "mean_from_the_stack_with_no_layer": -0.091}, "r2SCAN": {"vacuum_step_hafnia_less_silica_eV": -1.45, "slab_gap_eV": 4.137, "highest_filled_state_shares": {"O": 0.95, "Si": 0.0, "Hf": 0.04, "P": 0.0, "Y": 0.0}, "lowest_empty_state_shares": {"O": 0.4, "Si": 0.0, "Hf": 0.6, "P": 0.0, "Y": 0.0}, "threshold_shift_V": 0.173, "largest_force_left_eV_per_angstrom": 0.099, "dopants": {"P": {"effective_coordination_number": 3.98, "oxygen_bond_angstrom": 1.54, "share_of_its_oxygens_on_Si": 0.06, "share_of_its_oxygens_on_Hf": 0.62}, "Y": {"effective_coordination_number": 5.67, "oxygen_bond_angstrom": 2.304, "share_of_its_oxygens_on_Si": 0.25, "share_of_its_oxygens_on_Hf": 0.55}}, "Si_O_Si_bridges": 45, "oxygens_on_one_Si": 6, "O_O_bonds": 0}, "structure_from_the_learned_potentials": {"cell_angstrom": [10.5, 10.5, 30.0], "elements": "O O O O O O Si O Si Si Si O O O O O Si Si Si O O O O O O Si Si Si O O O Si O O O O Si O O O O Si O O O O Si Si O O Si Si O O Si O O O O O Si Si Si Si O O O Si O O O Si O O Hf O O Hf Hf Hf O O O Hf O O O O Hf O O O Hf O O Hf O O O O Hf O Hf O O Hf O O O O O O Hf Hf Hf O Hf Hf O O O Hf Hf O Hf O O O Hf O Hf O O O O O O O O Hf Hf O O Hf P O Y O O P O O O O O Y Y Y O O O O O O P P O O", "tags": "010001100100101110101101100111011110100001101111011100001100000110101010222211121121122122122121222111221222211122111111122211121211212121222211111111111111111111111111", "positions_angstrom": [[2.609, 7.785, 8.314], [6.657, 7.493, 12.253], [5.663, 5.964, 8.531], [4.306, 8.141, 6.366], [8.296, 1.01, 6.202], [9.11, 6.716, 12.044], [8.597, 3.658, 11.362], [8.242, 5.737, 7.526], [5.286, 4.387, 8.465], [10.008, 5.684, 12.9], [10.488, 8.053, 6.48], [6.395, 3.799, 7.455], [7.974, 2.661, 16.991], [2.153, 3.563, 5.746], [5.129, 3.729, 9.982], [1.192, 9.774, 9.564], [1.883, 5.967, 11.123], [8.825, 5.439, 6.039], [1.267, 8.197, 9.142], [3.838, 4.085, 7.803], [8.031, 2.147, 11.542], [3.367, 6.411, 11.506], [0.274, 1.742, 6.036], [7.926, 9.983, 12.574], [5.381, 1.68, 11.987], [6.728, 1.001, 6.532], [0.624, 3.317, 6.28], [7.202, 8.745, 13.332], [7.683, 6.986, 9.827], [9.501, 0.219, 10.717], [6.477, 1.127, 8.16], [5.633, 0.327, 9.242], [1.066, 5.781, 12.554], [6.768, 10.485, 10.363], [3.13, 2.23, 11.665], [6.797, 8.0, 7.55], [0.552, 3.54, 9.466], [1.538, 8.068, 5.962], [9.853, 0.628, 8.23], [2.889, 5.972, 6.29], [6.051, 10.086, 6.109], [8.713, 6.889, 15.443], [0.877, 1.974, 9.835], [4.785, 4.361, 5.386], [3.932, 1.171, 14.126], [4.406, 1.263, 9.658], [3.911, 0.993, 12.531], [0.15, 0.526, 9.618], [9.567, 6.902, 5.742], [9.515, 3.797, 10.017], [8.012, 0.502, 11.299], [7.66, 6.482, 11.35], [9.976, 4.324, 5.71], [4.895, 9.647, 8.43], [7.15, 6.618, 8.343], [6.222, 2.207, 5.549], [5.82, 9.258, 13.985], [1.14, 7.246, 10.426], [7.487, 4.775, 5.276], [0.604, 3.731, 7.834], [3.409, 4.463, 6.269], [5.507, 8.925, 7.112], [6.265, 3.812, 5.835], [4.522, 2.433, 10.771], [8.178, 8.002, 14.38], [0.049, 7.833, 8.131], [9.839, 5.963, 14.523], [2.859, 7.511, 6.73], [7.431, 4.85, 11.346], [9.984, 9.557, 6.131], [3.456, 6.299, 17.173], [9.77, 0.587, 6.623], [8.861, 3.615, 22.709], [1.868, 8.866, 22.716], [7.112, 10.28, 23.195], [3.612, 1.22, 24.724], [0.117, 9.679, 21.06], [3.365, 5.968, 19.232], [2.072, 9.33, 20.324], [5.363, 2.367, 24.297], [5.608, 9.422, 19.375], [4.341, 1.051, 18.444], [3.617, 8.911, 24.675], [5.374, 4.048, 20.453], [9.49, 0.715, 16.487], [1.864, 6.144, 22.907], [7.114, 6.47, 24.719], [10.349, 5.367, 21.06], [7.113, 5.029, 23.193], [1.864, 3.616, 22.712], [7.048, 10.46, 21.186], [5.366, 3.613, 22.71], [3.613, 10.279, 23.198], [0.18, 2.996, 20.02], [8.863, 8.864, 22.713], [5.485, 0.698, 15.225], [0.115, 6.47, 24.721], [5.362, 0.892, 22.909], [7.114, 1.221, 24.719], [5.432, 6.216, 19.817], [5.34, 0.735, 20.239], [1.816, 0.926, 19.912], [8.862, 2.367, 24.294], [3.615, 3.662, 24.669], [3.547, 4.822, 21.071], [1.866, 7.615, 24.299], [1.864, 0.894, 22.908], [0.113, 1.222, 24.722], [3.615, 6.468, 24.72], [8.412, 9.11, 18.451], [5.243, 2.352, 16.225], [3.746, 10.179, 21.138], [0.113, 10.281, 23.197], [3.614, 5.029, 23.193], [8.59, 6.118, 20.527], [10.264, 5.283, 17.056], [8.689, 9.646, 20.424], [2.169, 2.772, 20.684], [0.928, 2.927, 17.126], [4.894, 4.111, 18.478], [9.021, 1.054, 19.725], [5.364, 7.616, 24.295], [1.864, 2.367, 24.297], [0.113, 8.912, 24.672], [5.417, 8.036, 20.666], [3.391, 7.679, 20.452], [7.551, 7.81, 20.753], [8.863, 0.891, 22.907], [0.351, 4.871, 18.922], [5.362, 8.864, 22.71], [0.35, 4.121, 15.715], [8.688, 4.453, 19.214], [5.364, 6.141, 22.904], [7.204, 4.783, 21.169], [7.111, 8.913, 24.669], [4.116, 2.346, 20.705], [7.114, 3.664, 24.671], [1.484, 6.447, 19.196], [0.11, 3.663, 24.668], [0.113, 5.031, 23.194], [8.864, 7.616, 24.298], [8.864, 6.143, 22.907], [2.316, 3.991, 19.024], [8.638, 2.887, 20.492], [3.541, 5.796, 15.717], [7.628, 5.936, 16.066], [0.306, 1.065, 18.211], [9.533, 4.15, 12.619], [6.656, 2.412, 20.144], [9.617, 8.264, 18.018], [9.46, 2.777, 15.03], [0.357, 9.1, 18.354], [2.363, 4.712, 15.575], [3.627, 9.945, 12.192], [2.435, 0.822, 16.995], [6.476, 4.236, 16.861], [3.342, 2.97, 17.17], [4.164, 7.952, 12.846], [3.434, 6.896, 14.677], [9.546, 7.854, 16.528], [4.533, 9.966, 16.524], [4.801, 4.951, 15.579], [7.485, 1.139, 15.031], [1.554, 4.615, 10.205], [3.568, 10.472, 17.611], [8.602, 1.79, 15.891], [2.991, 9.355, 18.45], [9.511, 6.987, 18.905]]}, "structure_after_r2SCAN": {"cell_angstrom": [10.5, 10.5, 30.0], "elements": "O O O O O O Si O Si Si Si O O O O O Si Si Si O O O O O O Si Si Si O O O Si O O O O Si O O O O Si O O O O Si Si O O Si Si O O Si O O O O O Si Si Si Si O O O Si O O O Si O O Hf O O Hf Hf Hf O O O Hf O O O O Hf O O O Hf O O Hf O O O O Hf O Hf O O Hf O O O O O O Hf Hf Hf O Hf Hf O O O Hf Hf O Hf O O O Hf O Hf O O O O O O O O Hf Hf O O Hf P O Y O O P O O O O O Y Y Y O O O O O O P P O O", "tags": "010001100100101110101101100111011110100001101111011100001100000110101010222211121121122122122121222111221222211122111111122211121211212121222211111111111111111111111111", "positions_angstrom": [[2.609, 7.785, 8.314], [6.698, 7.45, 12.239], [5.663, 5.964, 8.531], [4.306, 8.141, 6.366], [8.296, 1.01, 6.202], [9.149, 6.679, 11.996], [8.614, 3.626, 11.335], [8.242, 5.737, 7.526], [5.286, 4.387, 8.465], [10.043, 5.647, 12.851], [10.488, 8.053, 6.48], [6.395, 3.799, 7.455], [8.24, 2.616, 16.822], [2.153, 3.563, 5.746], [5.137, 3.732, 9.981], [1.214, 9.772, 9.546], [1.908, 5.96, 11.096], [8.825, 5.439, 6.039], [1.268, 8.194, 9.14], [3.838, 4.085, 7.803], [8.051, 2.116, 11.522], [3.392, 6.413, 11.473], [0.274, 1.742, 6.036], [7.977, 9.922, 12.532], [5.438, 1.685, 11.966], [6.728, 1.001, 6.532], [0.624, 3.317, 6.28], [7.263, 8.693, 13.307], [7.698, 6.98, 9.817], [9.531, 0.201, 10.7], [6.477, 1.127, 8.16], [5.641, 0.323, 9.244], [1.101, 5.752, 12.526], [6.784, 10.465, 10.351], [3.181, 2.242, 11.699], [6.797, 8.0, 7.55], [0.569, 3.531, 9.46], [1.538, 8.068, 5.962], [9.853, 0.628, 8.23], [2.889, 5.972, 6.29], [6.051, 10.086, 6.109], [8.77, 6.818, 15.405], [0.908, 1.967, 9.823], [4.785, 4.361, 5.386], [4.072, 1.233, 14.156], [4.417, 1.266, 9.658], [3.984, 1.022, 12.565], [0.174, 0.524, 9.605], [9.567, 6.902, 5.742], [9.527, 3.773, 9.991], [8.041, 0.471, 11.278], [7.691, 6.445, 11.327], [9.976, 4.324, 5.71], [4.895, 9.647, 8.43], [7.15, 6.618, 8.343], [6.222, 2.207, 5.549], [5.888, 9.218, 13.96], [1.147, 7.238, 10.418], [7.487, 4.775, 5.276], [0.604, 3.731, 7.834], [3.409, 4.463, 6.269], [5.507, 8.925, 7.112], [6.265, 3.812, 5.835], [4.549, 2.43, 10.775], [8.232, 7.949, 14.356], [0.049, 7.833, 8.131], [9.863, 5.903, 14.468], [2.859, 7.511, 6.73], [7.447, 4.82, 11.314], [9.984, 9.557, 6.131], [3.445, 6.152, 17.088], [9.77, 0.587, 6.623], [8.898, 3.465, 22.625], [1.905, 8.716, 22.632], [7.148, 10.129, 23.11], [3.648, 1.07, 24.639], [0.154, 9.579, 20.984], [3.404, 5.845, 19.16], [2.106, 9.234, 20.204], [5.4, 2.216, 24.213], [5.653, 9.312, 19.275], [4.385, 0.985, 18.385], [3.654, 8.761, 24.59], [5.424, 3.924, 20.39], [9.65, 0.585, 16.363], [1.901, 5.994, 22.822], [7.151, 6.32, 24.635], [10.348, 5.169, 20.948], [7.15, 4.879, 23.109], [1.901, 3.466, 22.628], [7.085, 10.326, 21.104], [5.403, 3.463, 22.626], [3.649, 10.128, 23.114], [0.215, 2.842, 19.892], [8.9, 8.714, 22.629], [5.632, 0.621, 15.192], [0.152, 6.32, 24.637], [5.399, 0.742, 22.825], [7.15, 1.071, 24.635], [5.478, 6.092, 19.756], [5.383, 0.62, 20.16], [1.868, 0.812, 19.829], [8.899, 2.217, 24.21], [3.651, 3.511, 24.584], [3.58, 4.695, 20.991], [1.902, 7.465, 24.215], [1.9, 0.743, 22.824], [0.15, 1.071, 24.637], [3.652, 6.318, 24.635], [8.474, 9.022, 18.337], [5.484, 2.214, 16.279], [3.798, 10.041, 21.05], [0.15, 10.13, 23.113], [3.65, 4.879, 23.109], [8.627, 5.998, 20.412], [10.303, 5.216, 16.926], [8.731, 9.548, 20.32], [2.226, 2.664, 20.591], [0.955, 2.924, 17.091], [4.976, 3.994, 18.426], [9.042, 0.947, 19.635], [5.401, 7.466, 24.211], [1.9, 2.216, 24.213], [0.149, 8.762, 24.588], [5.466, 7.929, 20.569], [3.428, 7.581, 20.305], [7.592, 7.691, 20.646], [8.9, 0.74, 22.822], [0.398, 4.696, 18.757], [5.398, 8.714, 22.626], [0.417, 4.04, 15.601], [8.694, 4.336, 19.071], [5.401, 5.991, 22.82], [7.265, 4.64, 21.081], [7.148, 8.762, 24.585], [4.158, 2.222, 20.662], [7.15, 3.513, 24.587], [1.511, 6.261, 19.113], [0.147, 3.513, 24.584], [0.15, 4.881, 23.11], [8.901, 7.466, 24.214], [8.901, 5.993, 22.823], [2.399, 3.839, 18.935], [8.684, 2.797, 20.408], [3.609, 5.637, 15.648], [7.671, 5.877, 16.026], [0.358, 1.025, 18.144], [9.554, 4.12, 12.581], [6.707, 2.293, 20.056], [9.687, 8.173, 17.949], [9.677, 2.589, 14.832], [0.422, 8.998, 18.32], [2.391, 4.632, 15.4], [3.696, 9.97, 12.237], [2.512, 0.803, 16.9], [6.649, 4.117, 16.874], [3.505, 2.921, 17.043], [4.212, 7.94, 12.802], [3.67, 6.732, 14.605], [9.65, 7.77, 16.458], [4.602, 9.917, 16.453], [4.799, 4.673, 15.651], [7.633, 1.039, 14.933], [1.576, 4.611, 10.179], [3.62, 10.427, 17.523], [8.796, 1.672, 15.737], [3.023, 9.302, 18.334], [9.558, 6.895, 18.825]]}, "notes_on_the_results": {"known_limit": "The melt's height was fixed by an assumed volume for each oxide, mostly near its crystal's, so the added thickness largely repeats that input, and says little about which volumes suit a glass. Also, the blank's own HfO₂ opens about two Si–O–Si bridges a cell, and leaves about four more oxygens on one Si, so a gain in bridges against the blank needn't mean that a layer makes any. "}, "run_times": ["melt and quench of 2 cells with the learned potential PET-MAD, 64 runs (168 atoms): 2,067 to 4,628 s each on 4 vCPUs (AMD EPYC, Intel Xeon).", "r²SCAN relaxation, 128 runs (168 atoms): 126 to 1,154 s each on 16 vCPUs (AMD EPYC, Intel Xeon).", "HSE06 single point, 4 runs (168 atoms): 426 to 1,003 s each on 16 vCPUs (AMD EPYC, Intel Xeon)."]}